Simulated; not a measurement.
{"material": "amorphous SiO₂/largely crystalline HfO₂ with an oxide layer of 75% Al and 25% Hg", "family": "dipole layers between amorphous silica and largely crystalline hafnia", "design": {"dopant": "Al", "codopant": "Hg", "share": 25}, "added_cations_1e14_per_cm2": {"Al": 5.44, "Hg": 1.81}, "method": "Learned potentials made this structure. NEP89 quenched the two films, and PET-MAD relaxed them, and then, with every mass set to 25 u, melted the middle of the stack at 5000 K, held it at 3200 K for 4.5 ps, cooled it to 1400 K in 9 ps and then to 100 K, and relaxed it. r²SCAN at 500 eV (PAW, Γ point, dipole correction) then relaxed it for up to 12 steps, towards 0.12 eV/Å. Atoms tagged 0 stayed where the potentials put them, and those tagged 2 moved as one body. The undoped stacks' and crystalline oxides' values were calculated beforehand in the DFT code, with the same PAW files. A threshold shift is the vacuum step of a blank, which is the same stack with a layer of HfO₂, less this stack's.", "check_against_measurements": "This method missed its check: for six elements, differences between mean shifts were 0.32 V off, where 0.25 was allowed and predicting no change gives 0.44. That supports a large change's direction, and not its size. The other quantities are unchecked. Measured with Al alone, in other stacks: +40 mV for each 10¹⁴/cm² (Suarez-Segovia et al., IEEE Electron Device Letters), and +0.12 V for 0.56 nm of its oxide (Zheng et al., IEEE Transactions on Electron Devices, 2022). No measured shift was compared for Hg.", "limits": "There is no silicon channel, gate metal or fixed charge, and the layer was put at the interface by hand. The potentials have no explicit long-range electrostatics. PET-MAD's energies favour large dipoles more than r²SCAN's do, so it probably exaggerates differences between layers. The slab's free faces can set its gap. The melt's height is fixed by an assumed volume for each oxide, which the added thickness mostly repeats.", "note": "This is one small glass. Its step scatters from glass to glass by 0.6 to 1.2 V, depending on the layer, so only the mean of many is a prediction. A state's shares are as the DFT code divides it among the atoms, and another division would give other shares.", "zero_of_the_shifts": "The blank only adds HfO₂ to HfO₂, which should shift nothing, yet its vacuum step lies 0.26 ± 0.05 V from that of the stack with no layer, for an unknown cause. So the zero of these shifts is unsure by about that much, and those from the blank were mostly more negative than the measured ones.", "threshold_shift_of_all_cells_V": {"mean": -0.363, "standard_error": 0.088, "cells": 101, "mean_from_the_stack_with_no_layer": -0.082}, "r2SCAN": {"vacuum_step_hafnia_less_silica_eV": -0.994, "slab_gap_eV": 3.115, "highest_filled_state_shares": {"O": 0.95, "Si": 0.0, "Hf": 0.04, "Al": 0.0, "Hg": 0.0}, "lowest_empty_state_shares": {"O": 0.49, "Si": 0.05, "Hf": 0.0, "Al": 0.01, "Hg": 0.45}, "threshold_shift_V": 0.26, "largest_force_left_eV_per_angstrom": 0.067, "dopants": {"Al": {"effective_coordination_number": 4.33, "oxygen_bond_angstrom": 1.816, "share_of_its_oxygens_on_Si": 0.4, "share_of_its_oxygens_on_Hf": 0.65}, "Hg": {"effective_coordination_number": 2.2, "oxygen_bond_angstrom": 2.068, "share_of_its_oxygens_on_Si": 0.8, "share_of_its_oxygens_on_Hf": 0.2}}, "Si_O_Si_bridges": 42, "oxygens_on_one_Si": 12, "O_O_bonds": 0}, "structure_from_the_learned_potentials": {"cell_angstrom": [10.5, 10.5, 29.0], "elements": "O O Si O O O O O O O Si O O O Si Si O O Si Si O O Si Si O O Si O Si Si O Si Si Si Si Si O Si Si O Si O Si O O O O O Si O O O O O O Si O O O O O O O Si O O Si O O O O O O Hf Hf Hf O O O Hf O O O O O Hf O O O Hf Hf Hf O O O Hf O O O O O Hf O O O O O O O Hf O O O O Hf O Hf O O Hf Hf O O O Hf O O O O O Hf O Hf Hf Hf Hf O Hf O O O Hf O Hf Al Al O Al Al Al O Hg Hg O O O O Al O O O O O", "tags": "1010001011010010111101101000001110001111111110101111000010000010000101112211222121112211111212222121121221212212111112122111222222211112111222211111111111111111111", "positions_angstrom": [[8.428, 8.602, 10.23], [10.096, 2.97, 6.264], [10.495, 0.186, 11.396], [10.276, 7.886, 8.388], [8.275, 9.634, 7.744], [0.673, 5.413, 7.506], [8.84, 5.769, 10.056], [6.567, 9.819, 5.599], [0.949, 6.173, 9.987], [0.785, 1.486, 11.974], [7.968, 6.648, 6.613], [2.578, 3.044, 13.426], [10.433, 0.871, 7.809], [6.603, 4.826, 8.605], [6.2, 4.693, 13.877], [10.237, 1.318, 6.254], [4.911, 9.647, 14.173], [8.436, 2.539, 13.232], [8.468, 3.768, 12.204], [4.011, 3.016, 12.677], [8.426, 7.992, 5.758], [3.924, 0.396, 10.497], [4.88, 5.766, 16.125], [3.906, 7.888, 8.163], [6.451, 3.436, 14.942], [9.047, 0.356, 5.63], [1.273, 0.52, 8.64], [5.052, 3.951, 6.784], [8.095, 9.594, 6.131], [8.754, 8.41, 8.696], [4.915, 4.315, 12.973], [4.602, 9.457, 10.852], [3.452, 1.856, 9.995], [2.573, 0.771, 6.1], [4.541, 2.48, 7.235], [5.128, 10.182, 6.264], [0.256, 9.514, 12.487], [1.551, 1.75, 13.408], [7.804, 9.548, 11.4], [8.066, 8.79, 12.803], [8.109, 4.431, 9.402], [3.857, 8.714, 12.078], [4.116, 0.528, 14.113], [3.625, 2.963, 11.131], [1.948, 9.761, 16.629], [2.347, 10.496, 7.536], [7.088, 1.373, 16.055], [4.578, 6.407, 8.014], [10.172, 5.811, 11.012], [9.951, 4.442, 11.899], [5.881, 5.944, 14.837], [7.8, 3.498, 10.708], [7.896, 7.128, 8.182], [5.435, 1.147, 6.946], [3.135, 2.264, 6.438], [9.962, 4.317, 7.227], [6.207, 9.735, 11.104], [4.354, 2.448, 8.841], [2.32, 7.533, 7.925], [6.473, 6.124, 6.256], [8.878, 5.3, 6.503], [1.109, 0.936, 5.419], [4.262, 8.47, 9.606], [0.96, 6.769, 8.4], [9.624, 3.639, 8.673], [4.681, 8.892, 7.15], [5.628, 5.337, 7.407], [1.961, 1.794, 9.368], [3.78, 10.468, 5.34], [8.853, 0.338, 11.276], [0.536, 2.06, 14.549], [0.692, 10.196, 9.957], [5.851, 5.737, 21.649], [7.106, 2.235, 23.23], [8.979, 4.117, 17.999], [5.893, 2.157, 19.485], [8.574, 5.739, 21.836], [5.852, 2.236, 21.648], [5.814, 0.486, 23.605], [2.784, 7.812, 17.5], [5.812, 7.492, 23.605], [3.711, 6.862, 15.968], [1.097, 5.285, 15.3], [0.868, 7.579, 16.899], [0.559, 3.988, 23.597], [9.69, 7.487, 22.123], [2.1, 3.702, 19.84], [9.861, 7.533, 19.892], [7.502, 2.705, 18.402], [3.139, 0.676, 17.502], [8.314, 0.603, 17.582], [7.108, 9.234, 23.23], [6.966, 0.22, 19.036], [3.326, 2.238, 21.844], [5.854, 9.232, 21.647], [9.688, 3.987, 22.122], [0.56, 0.487, 23.598], [6.986, 7.848, 19.335], [8.576, 9.236, 21.836], [5.182, 4.03, 19.911], [9.821, 9.308, 17.997], [4.438, 7.49, 22.135], [9.048, 6.095, 16.807], [8.255, 7.486, 23.653], [3.0, 3.988, 23.657], [4.635, 7.435, 20.012], [5.812, 3.99, 23.605], [9.947, 3.944, 19.953], [8.253, 3.987, 23.649], [1.851, 9.236, 23.23], [1.813, 2.353, 16.957], [0.558, 7.487, 23.598], [1.9, 0.507, 19.107], [9.172, 3.21, 16.032], [5.957, 5.896, 19.48], [4.258, 4.195, 16.105], [0.73, 2.191, 19.564], [0.602, 5.731, 21.641], [7.896, 5.526, 18.981], [1.852, 5.735, 23.229], [7.107, 5.737, 23.23], [1.966, 7.831, 19.372], [4.633, 0.55, 20.056], [4.173, 1.247, 15.603], [9.689, 0.488, 22.124], [3.324, 9.24, 21.844], [3.0, 0.488, 23.66], [3.324, 5.739, 21.843], [0.599, 2.235, 21.642], [8.255, 0.486, 23.652], [4.44, 0.488, 22.136], [10.002, 0.515, 20.104], [8.582, 7.518, 18.247], [0.595, 9.282, 19.593], [5.537, 9.271, 19.506], [4.44, 3.99, 22.133], [2.548, 0.451, 13.673], [2.181, 4.397, 16.619], [4.774, 2.045, 17.801], [0.601, 9.233, 21.642], [8.572, 2.236, 21.836], [1.853, 2.237, 23.229], [2.998, 7.488, 23.658], [1.284, 5.416, 19.56], [10.473, 6.507, 15.819], [0.2, 9.262, 16.299], [2.71, 5.739, 18.073], [0.089, 1.972, 16.211], [5.4, 2.463, 16.154], [8.007, 2.508, 14.93], [10.397, 6.976, 12.156], [6.31, 9.196, 15.508], [1.99, 7.953, 11.916], [4.201, 9.376, 17.907], [10.101, 8.053, 14.879], [9.827, 0.328, 16.042], [7.52, 4.909, 12.971], [9.692, 8.301, 13.184], [7.696, 9.029, 16.944], [9.94, 1.991, 17.989], [0.488, 4.647, 17.848], [5.637, 5.972, 17.516], [4.818, 1.672, 13.148]]}, "structure_after_r2SCAN": {"cell_angstrom": [10.5, 10.5, 29.0], "elements": "O O Si O O O O O O O Si O O O Si Si O O Si Si O O Si Si O O Si O Si Si O Si Si Si Si Si O Si Si O Si O Si O O O O O Si O O O O O O Si O O O O O O O Si O O Si O O O O O O Hf Hf Hf O O O Hf O O O O O Hf O O O Hf Hf Hf O O O Hf O O O O O Hf O O O O O O O Hf O O O O Hf O Hf O O Hf Hf O O O Hf O O O O O Hf O Hf Hf Hf Hf O Hf O O O Hf O Hf Al Al O Al Al Al O Hg Hg O O O O Al O O O O O", "tags": "1010001011010010111101101000001110001111111110101111000010000010000101112211222121112211111212222121121221212212111112122111222222211112111222211111111111111111111", "positions_angstrom": [[8.402, 8.634, 10.218], [10.096, 2.97, 6.264], [10.439, 0.282, 11.361], [10.276, 7.886, 8.388], [8.275, 9.634, 7.744], [0.673, 5.413, 7.506], [8.843, 5.797, 10.03], [6.567, 9.819, 5.599], [0.939, 6.182, 9.984], [0.683, 1.622, 11.91], [7.968, 6.648, 6.613], [2.476, 3.224, 13.325], [10.433, 0.871, 7.809], [6.603, 4.826, 8.605], [6.108, 4.846, 13.806], [10.237, 1.318, 6.254], [4.814, 9.845, 14.125], [8.351, 2.636, 13.218], [8.41, 3.865, 12.201], [3.923, 3.18, 12.609], [8.426, 7.992, 5.758], [3.851, 0.443, 10.518], [4.781, 5.947, 16.046], [3.906, 7.888, 8.163], [6.346, 3.596, 14.876], [9.047, 0.356, 5.63], [1.273, 0.52, 8.64], [5.052, 3.951, 6.784], [8.095, 9.594, 6.131], [8.754, 8.41, 8.696], [4.821, 4.489, 12.892], [4.548, 9.505, 10.841], [3.41, 1.902, 9.981], [2.573, 0.771, 6.1], [4.541, 2.48, 7.235], [5.128, 10.182, 6.264], [0.197, 9.644, 12.479], [1.459, 1.921, 13.333], [7.755, 9.624, 11.341], [8.008, 8.9, 12.758], [8.117, 4.451, 9.392], [3.805, 8.754, 12.064], [4.02, 0.722, 14.063], [3.552, 3.065, 11.063], [1.849, 9.953, 16.581], [2.347, 10.496, 7.536], [6.964, 1.544, 16.017], [4.578, 6.407, 8.014], [10.158, 5.873, 11.008], [9.904, 4.543, 11.937], [5.788, 6.108, 14.756], [7.786, 3.546, 10.703], [7.896, 7.128, 8.182], [5.435, 1.147, 6.946], [3.135, 2.264, 6.438], [9.962, 4.317, 7.227], [6.156, 9.792, 11.046], [4.354, 2.448, 8.841], [2.32, 7.533, 7.925], [6.473, 6.124, 6.256], [8.878, 5.3, 6.503], [1.109, 0.936, 5.419], [4.22, 8.516, 9.593], [0.96, 6.769, 8.4], [9.624, 3.639, 8.673], [4.681, 8.892, 7.15], [5.628, 5.337, 7.407], [1.936, 1.828, 9.324], [3.78, 10.468, 5.34], [8.8, 0.414, 11.184], [0.47, 2.226, 14.497], [0.69, 10.226, 9.966], [5.757, 5.934, 21.574], [7.012, 2.432, 23.156], [8.877, 4.312, 17.924], [5.8, 2.349, 19.418], [8.48, 5.936, 21.761], [5.758, 2.433, 21.573], [5.72, 0.684, 23.53], [2.692, 8.004, 17.432], [5.718, 7.689, 23.53], [3.581, 7.009, 15.883], [1.009, 5.469, 15.247], [0.765, 7.771, 16.857], [0.465, 4.185, 23.522], [9.596, 7.685, 22.048], [1.988, 3.922, 19.786], [9.776, 7.719, 19.811], [7.41, 2.885, 18.327], [3.05, 0.858, 17.465], [8.228, 0.802, 17.551], [7.014, 9.431, 23.156], [6.869, 0.406, 18.979], [3.232, 2.436, 21.77], [5.761, 9.43, 21.572], [9.595, 4.185, 22.048], [0.466, 0.684, 23.523], [6.899, 8.033, 19.286], [8.482, 9.434, 21.762], [5.082, 4.221, 19.834], [9.717, 9.511, 17.937], [4.344, 7.688, 22.06], [8.954, 6.276, 16.742], [8.162, 7.683, 23.578], [2.907, 4.185, 23.582], [4.536, 7.632, 19.928], [5.719, 4.187, 23.531], [9.836, 4.136, 19.874], [8.159, 4.185, 23.574], [1.757, 9.434, 23.155], [1.713, 2.546, 16.915], [0.465, 7.685, 23.523], [1.791, 0.708, 19.052], [9.067, 3.381, 15.965], [5.85, 6.09, 19.406], [4.173, 4.375, 16.053], [0.634, 2.402, 19.494], [0.508, 5.929, 21.566], [7.779, 5.712, 18.905], [1.758, 5.932, 23.154], [7.014, 5.935, 23.155], [1.885, 8.065, 19.292], [4.53, 0.743, 19.972], [4.053, 1.445, 15.544], [9.595, 0.686, 22.05], [3.23, 9.437, 21.77], [2.906, 0.685, 23.585], [3.231, 5.936, 21.768], [0.505, 2.433, 21.568], [8.161, 0.683, 23.577], [4.346, 0.686, 22.061], [9.89, 0.72, 20.021], [8.477, 7.707, 18.177], [0.498, 9.491, 19.523], [5.448, 9.459, 19.434], [4.347, 4.187, 22.058], [2.468, 0.63, 13.582], [2.082, 4.593, 16.575], [4.682, 2.23, 17.742], [0.507, 9.43, 21.568], [8.478, 2.434, 21.761], [1.759, 2.434, 23.154], [2.904, 7.685, 23.583], [1.174, 5.632, 19.497], [10.389, 6.685, 15.78], [0.102, 9.449, 16.246], [2.612, 5.94, 18.026], [-0.001, 2.155, 16.151], [5.288, 2.65, 16.098], [7.891, 2.647, 14.9], [10.372, 7.103, 12.102], [6.221, 9.4, 15.453], [1.93, 8.037, 11.921], [4.121, 9.568, 17.817], [10.02, 8.219, 14.837], [9.723, 0.515, 15.987], [7.442, 5.028, 12.911], [9.632, 8.431, 13.145], [7.595, 9.213, 16.885], [9.849, 2.196, 17.921], [0.392, 4.843, 17.78], [5.536, 6.199, 17.433], [4.738, 1.854, 13.103]]}, "run_times": ["melt and quench of 2 cells with the learned potential PET-MAD, 64 runs (163 atoms): 2,232 to 5,127 s each on 4 vCPUs (AMD EPYC, Intel Xeon).", "r²SCAN relaxation, 123 runs (163 atoms): 96 to 1,731 s each on 16 vCPUs (AMD EPYC, Intel Xeon).", "HSE06 single point, 3 runs (163 atoms): 412 to 767 s each on 16 vCPUs (AMD EPYC, Intel Xeon)."]}